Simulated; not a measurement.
{"formula": "Ti2Co2Sn", "space_group": "R-3m", "property": "magnetocrystalline anisotropy and orbital moments", "method": {"name": "r²SCAN with spin–orbit coupling, in the projected form, by second variation, summed by tetrahedra", "program": "dft", "known_error": "On 20 ferromagnetic metals in our tests, given their measured structures and orders, it had the measured easy direction for 16 and the anisotropy constant within a factor of two for 10, but another order can reverse its sign. r²SCAN has no unique form for spins that can tilt. On 60 random magnets with small cells, in the DFT code but with smearing, older PAW data and coarser k-meshes, the spin–orbit part in its multicollinear form, which we trust less, differed from the projected form's by a median of 21%, and had the other sign for 6. In the projected form, second variation came within 10% of self-consistent runs for 56 of the 58 of those that had both."}, "notes": ["The anisotropy is for 0 K, and includes the dipolar energy. We haven't tested the orbital moments against measurements.", "The remaining notes are on the crystal's structure and ground state.", "r²SCAN puts the magnetic metals Cr, Fe and Co too low in energy beside many of their compounds, so one that has been made can seem unstable, most of all where that element is among its competing phases.", "r²SCAN can give a metal moments that are too large, or that the real one lacks, and can choose the wrong order."], "values": {"anisotropy_constant_MJ_per_m3": 0.45, "anisotropy_energy_meV_per_magnetic_atom": 0.1, "easy_axis": "c", "direction_is_clear_of_the_k_point_error": true, "spin_magnetisation_T": 0.18, "orbital_moments_μB": {"spins along c": {"Ti": -0.015, "Co": 0.054}, "spins along a": {"Ti": -0.012, "Co": 0.055}}}, "structure": {"cell": {"a": 4.293, "c": 13.65}, "sites": [["Ti", "6c", 0, 0, 0.2127], ["Co", "6c", 0, 0, 0.4072], ["Sn", "3a", 0, 0, 0]], "relaxed_in": "r²SCAN", "starting_structure": "a calculated one from the Alexandria database"}, "ground_state": {"method": "r²SCAN", "program": "dft", "energy_above_hull_meV_per_atom": 91, "magnetic_order": "ferrimagnetic"}, "notes_on_the_results": {"notes": ["Spin–orbit coupling is added to the collinear state by second variation. In r²SCAN the spin moments within atomic spheres are Ti −0.55, Co 1.39, Sn 0.03 μB. The magnetic atoms are taken to be those of Co.", "The easy axis is c. Spins at right angles to it, along a, cost 0.102 meV per magnetic atom more, so K = 0.45 MJ/m³, to within about 0.01 from the k-points and how they are summed.", "In meV per magnetic atom, the energy along a less that along c is made of +0.094 from spin–orbit coupling in second variation with smearing, +0.002 from removing the smearing and +0.006 from the dipolar fields between the atoms (without a sample's shape). Half the change in each element's spin–orbit energy is Ti +0.001, Co +0.043, Sn +0.049. That splits what two elements cause together equally between them, and would add up to the first part if second order were exact.", "Orbital moments are means over a site's atoms, projected on orthogonalised (Löwdin) atomic orbitals, in second variation, and positive where parallel to the atom's spin.", "The anisotropy field 2|K|/M would be 6.2 T and the hardness 4.14, but no field, magnetic hardness or energy product is given as a value where μ₀M is under 0.2 T.", "The dipolar part is summed over the spin density of the run without spin–orbit coupling. It leaves out each atom's field on itself, taking an atom to be all the points that lie nearest to it.", "In its projected form, r²SCAN sees the spin density only along the direction that is being tested, so a tilt of the spins away from that direction has no exchange field.", "The finest k-mesh has 5,400 points. The directions' energies are summed on it by tetrahedra, which have no smearing but converge more slowly with the k-mesh. The density, the spin and orbital moments and the elements' shares have a Gaussian smearing of 0.1 eV. The PAW data and the cutoff, of 561 eV, are the defaults of the DFT code."]}, "run_times": {"this_property": ["r²SCAN single point (5 atoms, 675 k-points, spin-polarised): 13 s on 4 vCPUs (Intel Xeon).", "NumPy and SciPy, dipolar sum over the spin density: 2 s on 4 vCPUs (Intel Xeon).", "r²SCAN single point with force-theorem magnetic anisotropy, continued from the converged state (5 atoms, 675 k-points, 5,400-point k-mesh for the non-self-consistent bands, spin-polarised): 90 s on 4 vCPUs (Intel Xeon).", "Together these used 7.0 vCPU-minutes."]}}